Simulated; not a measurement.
{"formula": "Pd12Ag6Se", "space_group": "R-3", "property": "relaxed structure and formation energy", "method": {"name": "r²SCAN", "program": "dft", "known_error": "On alloys and other crystals with few anions or none in our tests, it missed measured formation enthalpies by 0.05 eV per atom and volumes by 1.5% on average. Its competing phases and elements may have used any of our builds. Put on one zero, their energies agreed within 0.13 meV per atom in nine of ten, but about one magnetic run in fifty ended in another state."}, "notes": ["A learned potential took the relaxation's first steps, and DFT finished it. No distortion of lower symmetry was looked for, except any that an order of spins or orbitals brings, so the crystal may be unstable against one.", "The hull is built from a list of measured and predicted phases of these elements, in the same method. Most of those were relaxed by a learned potential and then loosely by DFT, which in a few left the potential's cell as it was.", "In our tests the cohesive energies of 22 transition metals missed by 0.4 eV per atom on average, and a compound carries its elements' errors in proportion.", "The states at the Fermi level are averaged over about 0.1 eV.", "A label such as Pd1 counts that element's sites, in the structure's order.", "The formation energy is relative to fcc Pd (ferromagnetic in r²SCAN, unlike the real metal; the moments lower that metal by about 10 meV per Pd atom), fcc Ag and trigonal Se.", "Our list of phases has no other structure of this formula, so none was compared.", "This is the lowest state found from seven collinear starts."], "caution": "Some of these results are doubtful; see the notes after them.", "values": {"formation_energy_eV_per_atom": -0.047, "energy_above_hull_meV_per_atom": 47, "cohesive_energy_eV_per_atom": 3.68, "band_gap_eV": 0.0, "states_at_fermi_level_per_eV_per_atom": 0.78, "unenhanced_sommerfeld_coefficient_mJ_per_K2_per_mol_of_atoms": 1.83, "density_g_per_cm3": 11.14, "volume_Å3_per_atom": 15.71, "magnetic_order": "none", "kind_of_order_is_decided_in_this_method": false, "dimensions_of_bonding": 3, "is_polar": false, "nearest_neighbours_Å": {"Pd–Pd": 2.78, "Pd–Ag": 2.79, "Pd–Se": 2.79}, "neighbours": {"Pd1": "7 Pd at 2.78 to 2.83 Å, 4 Ag at 2.79 to 2.83 Å and 1 Se at 2.80 Å", "Pd2": "6 Pd at 2.78 to 2.83 Å, 1 Se at 2.79 Å and 5 Ag at 2.81 to 2.84 Å", "Ag": "9 Pd at 2.79 to 2.84 Å and 3 Ag at 2.82 Å [cuboctahedron]", "Se": "12 Pd (6 at 2.79 and 6 at 2.80 Å) [SePd₁₂ cuboctahedron]"}, "lowest_mixture_of_other_formulas": [{"formula": "PdAg", "space_group": "R-3m", "share_of_atoms": 0.632, "formation_energy_eV_per_atom": -0.076, "structure_is_from": "the Materials Project"}, {"formula": "Pd4Se", "space_group": "P-42_1c", "share_of_atoms": 0.263, "formation_energy_eV_per_atom": -0.174, "structure_is_from": "the Materials Project"}, {"formula": "Pd", "share_of_atoms": 0.105}], "energy_above_that_mixture_meV_per_atom": 47}, "structure": {"cell": {"a": 12.255, "c": 6.887}, "sites": [["Pd", "18f", 0.0189, 0.1405, 0.6676], ["Pd", "18f", 0.0721, 0.5616, 0.6646], ["Ag", "18f", 0.0348, 0.28, 0.3369], ["Se", "3a", 0, 0, 0]], "relaxed_in": "r²SCAN", "before_relaxation": {"source": "a calculated one from the Alexandria database", "space_group": "R-3", "cell": {"a": 12.386, "c": 6.957}, "sites": [["Pd", "18f", 0.0187, 0.1401, 0.6677], ["Pd", "18f", 0.0723, 0.5617, 0.664], ["Ag", "18f", 0.0348, 0.28, 0.3368], ["Se", "3a", 0, 0, 0]]}}, "notes_on_the_results": {"notes": ["The magnetic order is undecided, since the lowest states are too close to rank with confidence. One of them has a net moment of 0.6 μB per formula unit, and the values are for another."]}, "run_times": {"relaxation_and_ground_state": ["The learned potential PET-MAD, first guess at the structure, which DFT may not use (19 atoms): 15 s on 4 vCPUs (AMD EPYC).", "r²SCAN single point, 3 runs (19 atoms): from 23 s (5×5×5 k-mesh, light settings) to 44 s (108 k-points, light settings) on 4 vCPUs (Intel Xeon), summing to 1.8 min.", "r²SCAN single point, 9 runs: from 15 s (19 atoms, 5×5×5 k-mesh, spin-polarised, light settings) to 2.1 min (38 atoms, 54 k-points, spin-polarised, light settings) on 16 vCPUs (Intel Xeon), summing to 7.2 min.", "r²SCAN relaxation (19 atoms, 135 k-points, 4 steps): 20 s on 16 vCPUs (Intel Xeon).", "r²SCAN single point with band energies (19 atoms, 175 k-points, bands at 146 k-points): 41 s on 16 vCPUs (Intel Xeon).", "Together these used 2.3 vCPU-hours."]}}